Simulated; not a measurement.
{"material": "amorphous Ta₀.₆Hf₀.₄O₂.₃ on GaAs", "family": "amorphous insulators on silicon, germanium and other cubic channels", "design": {"channel": "GaAs", "host": "Ta", "guest": "Hf", "share": 0.4, "nitrogen": 0}, "what": "one periodic stack of amorphous Ta₀.₆Hf₀.₄O₂.₃ and GaAs(001), with two interfaces", "formula": "Ga48Hf15Ta22As40O97", "method": "A stack is periodic, with two abrupt interfaces on GaAs(001), and has no native oxide, interlayer, hydrogen or fixed charge. Both of the channel's faces end in Ga. The insulator has just enough extra anions to take the electrons of the faces' cut bonds. The insulator was melted and quenched between the faces by the learned potential PET-MAD, with every mass set to 25 u, under restraints that keep the channel whole, its back bonds free of anions, the anions apart and the film unpolarised. Then r²SCAN relaxed it for up to about eight steps at one k-point, with the channel's inner planes held, and lined up the two sides by the potentials at their atoms. The insulator's edges are medians over 6 cells of the glass alone, which PET-MAD quenched and r²SCAN relaxed. They are from PBE0 with 1/ε∞ of exact exchange, in one snapshot of PET-MAD's zero-point and 300 K vibrations. The channel's edges are HSE06's at r²SCAN's lattice, with the valence edge raised as spin–orbit coupling raises r²SCAN's. The code is our DFT code, but for the channel's lattice and spin–orbit shift and the glass's ε∞, which are VASP's.", "check_against_measurements": {"summary": "This method failed its check, against internal photoemission from one group on 12 channels and photoemission from seven groups on silicon. Between channels, a change in the insulator's conduction edge over the channel's valence edge was 0.68 eV off (root mean square), where 0.5 was allowed and predicting no change gives 0.70. A change of insulator was 0.69 eV off for electrons, against 0.64, and 0.87 for holes, against 0.92. Without silica, both were about twice as far off as predicting no change. Against internal photoemission, the conduction edges of insulators other than silica lay 0.5 eV too low on silicon, on average, and 0.5 eV too high on germanium. Barriers for holes were 0.7 eV too high on average, and Al₂O₃'s and HfO₂'s on silicon 0.9 to 2.3 eV too high. Nine of the alloy channels weren't compared, SiGe among them. The channel's gap, which the barrier for electrons subtracts, is unchecked, as are the density, the permittivity and the bonds.", "properties": {}}, "caveats": ["The potential feels no long-range field, and it sets where the ions near the interface end up, and so the interface's dipole. Melting eight pairs again in r²SCAN moved their mean barriers by up to 0.7 eV, and the standard errors leave that out.", "A stack has a gap if r²SCAN gives it over 0.3 eV at its one k-point. The others are averaged in, and the mean is unsound if they are the majority.", "By our own rule, a cell is partly crystallised if its cations' strongest Bragg peak is over half a perfect crystal's. Glassy ones have 0.15 to 0.4 of it, and some lie between.", "The hybrid's gaps of these glasses can miss those of real films by about 2 eV either way. Silica's is 9.9 eV against a measured 8.9 (Afanas'ev and Stesmans, 2000)."], "this_stack": {"electron_barrier_ev": 1.286, "hole_barrier_ev": 3.117, "r2scan_gap_at_one_k_point_ev": 1.729}, "mean_of_all_stacks": {"electron_barrier_ev": 1.316, "hole_barrier_ev": 3.085, "percent_with_a_gap": 100.0}, "partly_crystallised": false, "strongest_bragg_peak_of_the_cations": 0.193, "mean_atom_of_the_channel_faces": {"bonds_to_insulator_anions": 2.0, "bonds_to_insulator_cations": 0.125, "bonds_along_the_face": 0.0, "share_with_under_four_bonds": 0.0}, "largest_force_left_ev_angstrom": 0.102, "quench_ps": 13.8, "structure_from_learned_potential": {"lattice_angstrom": [[11.336, 0.0, 0.0], [0.0, 11.336, 0.0], [0.0, 0.0, 32.477]], "sites_fractional": [["Ga", 0.0291, 0.047, 0.4355], ["Ga", 0.2585, 0.2497, 0.438], ["Ga", 0.0246, 0.5205, 0.4349], ["Ga", 0.225, 0.7217, 0.439], ["Ga", 0.5207, 0.9975, 0.4327], ["Ga", 0.6857, 0.2307, 0.4422], ["Ga", 0.4487, 0.4764, 0.4383], ["Ga", 0.7462, 0.7472, 0.4332], ["As", 0.1324, 0.3757, 0.3933], ["As", 0.3744, 0.1161, 0.3937], ["As", 0.125, 0.8807, 0.3964], ["As", 0.3634, 0.6234, 0.3916], ["As", 0.6047, 0.376, 0.395], ["As", 0.8641, 0.1403, 0.3988], ["As", 0.6376, 0.8785, 0.3877], ["As", 0.872, 0.6179, 0.3928], ["Ga", 0.9983, 0.2544, 0.3513], ["Ga", 0.2482, 0.9968, 0.3497], ["Ga", 0.998, 0.7521, 0.3513], ["Ga", 0.2481, 0.4974, 0.3474], ["Ga", 0.4941, 0.2456, 0.3495], ["Ga", 0.7601, 0.0096, 0.3485], ["Ga", 0.5, 0.7495, 0.3494], ["Ga", 0.7451, 0.4953, 0.3503], ["As", 0.125, 0.125, 0.3054], ["As", 0.375, 0.375, 0.3054], ["As", 0.125, 0.625, 0.3054], ["As", 0.375, 0.875, 0.3054], ["As", 0.625, 0.125, 0.3054], ["As", 0.875, 0.375, 0.3054], ["As", 0.625, 0.625, 0.3054], ["As", 0.875, 0.875, 0.3054], ["Ga", 0.0, 0.0, 0.2618], ["Ga", 0.25, 0.25, 0.2618], ["Ga", 0.0, 0.5, 0.2618], ["Ga", 0.25, 0.75, 0.2618], ["Ga", 0.5, 0.0, 0.2618], ["Ga", 0.75, 0.25, 0.2618], ["Ga", 0.5, 0.5, 0.2618], ["Ga", 0.75, 0.75, 0.2618], ["As", 0.125, 0.375, 0.2182], ["As", 0.375, 0.125, 0.2182], ["As", 0.125, 0.875, 0.2182], ["As", 0.375, 0.625, 0.2182], ["As", 0.625, 0.375, 0.2182], ["As", 0.875, 0.125, 0.2182], ["As", 0.625, 0.875, 0.2182], ["As", 0.875, 0.625, 0.2182], ["Ga", 0.0, 0.25, 0.1745], ["Ga", 0.25, 0.0, 0.1745], ["Ga", 0.0, 0.75, 0.1745], ["Ga", 0.25, 0.5, 0.1745], ["Ga", 0.5, 0.25, 0.1745], ["Ga", 0.75, 0.0, 0.1745], ["Ga", 0.5, 0.75, 0.1745], ["Ga", 0.75, 0.5, 0.1745], ["As", 0.125, 0.125, 0.1309], ["As", 0.375, 0.375, 0.1309], ["As", 0.125, 0.625, 0.1309], ["As", 0.375, 0.875, 0.1309], ["As", 0.625, 0.125, 0.1309], ["As", 0.875, 0.375, 0.1309], ["As", 0.625, 0.625, 0.1309], ["As", 0.875, 0.875, 0.1309], ["Ga", 0.0062, 0.9918, 0.0867], ["Ga", 0.2422, 0.2584, 0.0863], ["Ga", 0.9981, 0.499, 0.0876], ["Ga", 0.2574, 0.7459, 0.0833], ["Ga", 0.493, 0.0048, 0.0871], ["Ga", 0.7583, 0.2467, 0.0882], ["Ga", 0.501, 0.498, 0.0853], ["Ga", 0.749, 0.755, 0.0875], ["As", 0.0998, 0.3648, 0.0405], ["As", 0.3778, 0.1449, 0.0437], ["As", 0.1369, 0.8825, 0.0366], ["As", 0.3677, 0.609, 0.0367], ["As", 0.6537, 0.3873, 0.0467], ["As", 0.8793, 0.1132, 0.045], ["As", 0.6119, 0.8701, 0.0445], ["As", 0.8881, 0.6394, 0.0462], ["Ga", 0.9902, 0.2144, 0.9902], ["Ga", 0.2454, 0.0394, 0.997], ["Ga", 0.0262, 0.7324, 0.9973], ["Ga", 0.2067, 0.4951, 0.9947], ["Ga", 0.5297, 0.2629, 0.0071], ["Ga", 0.7232, 0.0142, 0.0071], ["Ga", 0.5335, 0.7102, 0.0008], ["Ga", 0.7642, 0.5294, 0.9999], ["O", 0.6645, 0.852, 0.7211], ["O", 0.4916, 0.9083, 0.4805], ["O", 0.5858, 0.0626, 0.6819], ["O", 0.4016, 0.5188, 0.8084], ["O", 0.8605, 0.6294, 0.8737], ["O", 0.9276, 0.8112, 0.7096], ["Ta", 0.0745, 0.457, 0.7544], ["O", 0.3567, 0.9926, 0.9593], ["O", 0.8034, 0.2403, 0.7961], ["O", 0.3816, 0.8674, 0.8863], ["Hf", 0.0309, 0.3823, 0.8467], ["O", 0.7442, 0.7006, 0.5951], ["O", 0.1045, 0.2797, 0.8866], ["O", 0.5844, 0.1185, 0.4647], ["Ta", 0.8006, 0.5515, 0.8267], ["O", 0.0216, 0.4556, 0.589], ["Ta", 0.6762, 0.8599, 0.5723], ["O", 0.8681, 0.2192, 0.9525], ["Ta", 0.394, 0.4117, 0.7625], ["O", 0.5992, 0.6978, 0.4525], ["O", 0.5628, 0.4164, 0.7568], ["O", 0.5742, 0.0616, 0.9106], ["Hf", 0.6237, 0.5718, 0.6134], ["O", 0.1201, 0.8899, 0.5446], ["O", 0.5211, 0.545, 0.9042], ["Hf", 0.2056, 0.4733, 0.6015], ["O", 0.4089, 0.9195, 0.6751], ["Ta", 0.4529, 0.7023, 0.9027], ["O", 0.2135, 0.9564, 0.8045], ["O", 0.9758, 0.7046, 0.5565], ["O", 0.4073, 0.2191, 0.9242], ["O", 0.338, 0.3972, 0.8819], ["Hf", 0.7542, 0.1584, 0.6689], ["O", 0.0297, 0.2918, 0.7942], ["O", 0.9, 0.2742, 0.5491], ["O", 0.2295, 0.6402, 0.5889], ["O", 0.5606, 0.7553, 0.5447], ["O", 0.4311, 0.5873, 0.7324], ["O", 0.3681, 0.2675, 0.7883], ["O", 0.7829, 0.1531, 0.8753], ["O", 0.1445, 0.1488, 0.4628], ["Ta", 0.9642, 0.6005, 0.9226], ["Ta", 0.1825, 0.0247, 0.7521], ["O", 0.368, 0.0405, 0.7546], ["O", 0.5864, 0.5041, 0.6723], ["Ta", 0.231, 0.2457, 0.9218], ["O", 0.7994, 0.9774, 0.655], ["O", 0.8313, 0.7955, 0.4768], ["Hf", 0.2741, 0.274, 0.6788], ["O", 0.1057, 0.1538, 0.566], ["Hf", 0.1161, 0.7687, 0.5907], ["O", 0.0988, 0.5998, 0.9697], ["O", 0.83, 0.0805, 0.7248], ["O", 0.1569, 0.4714, 0.8089], ["O", 0.458, 0.8113, 0.7721], ["Ta", 0.4857, 0.3815, 0.915], ["O", 0.4337, 0.0262, 0.8386], ["O", 0.6478, 0.6177, 0.9812], ["O", 0.9829, 0.3446, 0.7228], ["O", 0.0059, 0.6603, 0.6344], ["O", 0.751, 0.287, 0.7147], ["O", 0.3262, 0.7412, 0.483], ["Ta", 0.8982, 0.5856, 0.5962], ["Ta", 0.8084, 0.9193, 0.7066], ["Hf", 0.1544, 0.0552, 0.5208], ["Hf", 0.5078, 0.9414, 0.7282], ["Hf", 0.3452, 0.8555, 0.824], ["O", 0.8919, 0.2058, 0.6369], ["O", 0.7886, 0.5008, 0.6265], ["Hf", 0.94, 0.8463, 0.5182], ["O", 0.3261, 0.4636, 0.6501], ["O", 0.3269, 0.0629, 0.509], ["O", 0.003, 0.9935, 0.489], ["O", 0.6227, 0.2683, 0.6509], ["O", 0.8667, 0.5065, 0.9531], ["Hf", 0.525, 0.6491, 0.789], ["O", 0.3051, 0.6389, 0.9073], ["O", 0.1524, 0.3172, 0.6348], ["O", 0.6368, 0.1547, 0.9845], ["O", 0.3721, 0.1614, 0.6473], ["O", 0.4968, 0.7751, 0.9504], ["Hf", 0.0896, 0.7553, 0.6888], ["Ta", 0.4104, 0.0334, 0.9074], ["Ta", 0.7301, 0.1348, 0.9316], ["O", 0.8198, 0.525, 0.5438], ["O", 0.2352, 0.4084, 0.7328], ["O", 0.9534, 0.7495, 0.9449], ["Ta", 0.4883, 0.0744, 0.5251], ["O", 0.6701, 0.4509, 0.8331], ["O", 0.4726, 0.5443, 0.4914], ["O", 0.2889, 0.4023, 0.5566], ["O", 0.3631, 0.3535, 0.4658], ["O", 0.5036, 0.2366, 0.5323], ["O", 0.441, 0.0404, 0.5801], ["Ta", 0.391, 0.6011, 0.6752], ["O", 0.9304, 0.5093, 0.7932], ["O", 0.6342, 0.3075, 0.9028], ["O", 0.9633, 0.4237, 0.4756], ["O", 0.026, 0.0863, 0.762], ["O", 0.4883, 0.6738, 0.6366], ["O", 0.1179, 0.8589, 0.6407], ["O", 0.0843, 0.5307, 0.8833], ["O", 0.7021, 0.6499, 0.7939], ["Ta", 0.489, 0.7382, 0.4921], ["O", 0.2571, 0.6869, 0.6792], ["Ta", 0.4714, 0.0295, 0.6394], ["O", 0.8622, 0.3922, 0.8603], ["Hf", 0.4426, 0.4023, 0.5297], ["O", 0.6311, 0.9875, 0.5381], ["O", 0.435, 0.3202, 0.7069], ["Ta", 0.6025, 0.3603, 0.6989], ["O", 0.1587, 0.8885, 0.724], ["O", 0.5022, 0.7193, 0.8444], ["O", 0.0694, 0.5937, 0.7253], ["O", 0.7768, 0.9922, 0.9531], ["O", 0.588, 0.0611, 0.7657], ["Hf", 0.2564, 0.5491, 0.8553], ["Ta", 0.7209, 0.2852, 0.8469], ["O", 0.7207, 0.3284, 0.4862], ["Ta", 0.8497, 0.3897, 0.5138], ["O", 0.4863, 0.3858, 0.9712], ["Hf", 0.0087, 0.2646, 0.5986], ["O", 0.6012, 0.9192, 0.6172], ["O", 0.1448, 0.1543, 0.9668], ["O", 0.5447, 0.4771, 0.5724], ["O", 0.102, 0.6402, 0.4593], ["O", 0.2353, 0.3811, 0.9558], ["O", 0.2599, 0.099, 0.8911], ["O", 0.2022, 0.1555, 0.7135], ["Ta", 0.9185, 0.2167, 0.756], ["O", 0.8357, 0.9033, 0.561], ["Ta", 0.4707, 0.1301, 0.7972], ["O", 0.5742, 0.2299, 0.8266], ["O", 0.2611, 0.7063, 0.8279]]}, "structure_after_r2scan": {"lattice_angstrom": [[11.336, 0.0, 0.0], [0.0, 11.336, 0.0], [0.0, 0.0, 32.477]], "sites_fractional": [["Ga", 0.0308, 0.0419, 0.4344], ["Ga", 0.2569, 0.2476, 0.4386], ["Ga", 0.0182, 0.5389, 0.4381], ["Ga", 0.2199, 0.729, 0.4419], ["Ga", 0.5179, 0.9929, 0.4318], ["Ga", 0.6855, 0.2261, 0.4425], ["Ga", 0.4487, 0.4738, 0.438], ["Ga", 0.742, 0.745, 0.4304], ["As", 0.129, 0.3837, 0.3972], ["As", 0.3733, 0.1161, 0.3938], ["As", 0.1273, 0.8813, 0.3949], ["As", 0.3563, 0.6223, 0.3934], ["As", 0.6057, 0.3747, 0.3954], ["As", 0.8642, 0.1389, 0.3998], ["As", 0.6353, 0.8785, 0.3863], ["As", 0.8716, 0.6194, 0.391], ["Ga", 0.998, 0.2571, 0.3528], ["Ga", 0.2498, 0.9979, 0.3486], ["Ga", 0.9994, 0.7526, 0.3502], ["Ga", 0.2458, 0.4955, 0.3479], ["Ga", 0.4943, 0.2455, 0.3495], ["Ga", 0.7607, 0.0106, 0.3484], ["Ga", 0.4961, 0.7469, 0.3499], ["Ga", 0.7441, 0.4927, 0.3498], ["As", 0.125, 0.125, 0.3054], ["As", 0.375, 0.375, 0.3054], ["As", 0.125, 0.625, 0.3054], ["As", 0.375, 0.875, 0.3054], ["As", 0.625, 0.125, 0.3054], ["As", 0.875, 0.375, 0.3054], ["As", 0.625, 0.625, 0.3054], ["As", 0.875, 0.875, 0.3054], ["Ga", 0.0, 0.0, 0.2618], ["Ga", 0.25, 0.25, 0.2618], ["Ga", 0.0, 0.5, 0.2618], ["Ga", 0.25, 0.75, 0.2618], ["Ga", 0.5, 0.0, 0.2618], ["Ga", 0.75, 0.25, 0.2618], ["Ga", 0.5, 0.5, 0.2618], ["Ga", 0.75, 0.75, 0.2618], ["As", 0.125, 0.375, 0.2182], ["As", 0.375, 0.125, 0.2182], ["As", 0.125, 0.875, 0.2182], ["As", 0.375, 0.625, 0.2182], ["As", 0.625, 0.375, 0.2182], ["As", 0.875, 0.125, 0.2182], ["As", 0.625, 0.875, 0.2182], ["As", 0.875, 0.625, 0.2182], ["Ga", 0.0, 0.25, 0.1745], ["Ga", 0.25, 0.0, 0.1745], ["Ga", 0.0, 0.75, 0.1745], ["Ga", 0.25, 0.5, 0.1745], ["Ga", 0.5, 0.25, 0.1745], ["Ga", 0.75, 0.0, 0.1745], ["Ga", 0.5, 0.75, 0.1745], ["Ga", 0.75, 0.5, 0.1745], ["As", 0.125, 0.125, 0.1309], ["As", 0.375, 0.375, 0.1309], ["As", 0.125, 0.625, 0.1309], ["As", 0.375, 0.875, 0.1309], ["As", 0.625, 0.125, 0.1309], ["As", 0.875, 0.375, 0.1309], ["As", 0.625, 0.625, 0.1309], ["As", 0.875, 0.875, 0.1309], ["Ga", 0.0083, 0.9893, 0.087], ["Ga", 0.2435, 0.2565, 0.0865], ["Ga", 0.0006, 0.497, 0.0871], ["Ga", 0.2588, 0.7426, 0.0833], ["Ga", 0.4947, 0.003, 0.0875], ["Ga", 0.7572, 0.2474, 0.0884], ["Ga", 0.5012, 0.498, 0.0851], ["Ga", 0.7505, 0.7535, 0.0873], ["As", 0.1021, 0.3606, 0.04], ["As", 0.3796, 0.1425, 0.0443], ["As", 0.1378, 0.8767, 0.0367], ["As", 0.3674, 0.6041, 0.0358], ["As", 0.6539, 0.3878, 0.0459], ["As", 0.8771, 0.1101, 0.0466], ["As", 0.6117, 0.8678, 0.0445], ["As", 0.8907, 0.6372, 0.0457], ["Ga", 0.9871, 0.2116, 0.993], ["Ga", 0.2496, 0.0312, 0.9989], ["Ga", 0.0311, 0.7244, 0.9966], ["Ga", 0.2101, 0.4834, 0.9915], ["Ga", 0.5303, 0.2594, 0.0074], ["Ga", 0.7232, 0.0119, 0.0078], ["Ga", 0.5325, 0.708, 0.0011], ["Ga", 0.7675, 0.5275, 0.9991], ["O", 0.6717, 0.8408, 0.7228], ["O", 0.4962, 0.8997, 0.4796], ["O", 0.5988, 0.0487, 0.6806], ["O", 0.4091, 0.5173, 0.8028], ["O", 0.8665, 0.6257, 0.8724], ["O", 0.9393, 0.7996, 0.7122], ["Ta", 0.0878, 0.4476, 0.7523], ["O", 0.3655, 0.9935, 0.9613], ["O", 0.8117, 0.2343, 0.7957], ["O", 0.3899, 0.8649, 0.8849], ["Hf", 0.0384, 0.3784, 0.8449], ["O", 0.7561, 0.6913, 0.5949], ["O", 0.1097, 0.2686, 0.8834], ["O", 0.5842, 0.1124, 0.4639], ["Ta", 0.8082, 0.5477, 0.8252], ["O", 0.0283, 0.4438, 0.5904], ["Ta", 0.6966, 0.8507, 0.5667], ["O", 0.8677, 0.2178, 0.9542], ["Ta", 0.409, 0.4054, 0.7589], ["O", 0.5949, 0.6907, 0.4487], ["O", 0.5772, 0.3981, 0.7533], ["O", 0.5744, 0.062, 0.9119], ["Hf", 0.6336, 0.562, 0.6103], ["O", 0.1325, 0.871, 0.5424], ["O", 0.5294, 0.5445, 0.9089], ["Hf", 0.2117, 0.462, 0.6003], ["O", 0.4249, 0.9034, 0.6725], ["Ta", 0.4594, 0.6983, 0.9029], ["O", 0.2176, 0.9578, 0.8033], ["O", 0.9857, 0.6825, 0.5559], ["O", 0.3953, 0.2172, 0.915], ["O", 0.3565, 0.4153, 0.8759], ["Hf", 0.7693, 0.1406, 0.6673], ["O", 0.035, 0.2903, 0.7917], ["O", 0.914, 0.2662, 0.5459], ["O", 0.2359, 0.6311, 0.5912], ["O", 0.5776, 0.7447, 0.5411], ["O", 0.4509, 0.5807, 0.7286], ["O", 0.3785, 0.2636, 0.786], ["O", 0.7869, 0.1507, 0.8764], ["O", 0.1443, 0.1417, 0.4628], ["Ta", 0.9682, 0.5965, 0.9212], ["Ta", 0.19, 0.0217, 0.7502], ["O", 0.3769, 0.0331, 0.7534], ["O", 0.5905, 0.4877, 0.6681], ["Ta", 0.22, 0.2233, 0.9226], ["O", 0.8142, 0.9593, 0.6565], ["O", 0.8265, 0.7763, 0.476], ["Hf", 0.2914, 0.259, 0.6735], ["O", 0.1124, 0.134, 0.5642], ["Hf", 0.1208, 0.7579, 0.5899], ["O", 0.1036, 0.593, 0.9691], ["O", 0.8377, 0.069, 0.7251], ["O", 0.1635, 0.4672, 0.8075], ["O", 0.4637, 0.8096, 0.7722], ["Ta", 0.4865, 0.3795, 0.9126], ["O", 0.4326, 0.0312, 0.8387], ["O", 0.6526, 0.6213, 0.9829], ["O", 0.9922, 0.3392, 0.7205], ["O", 0.0112, 0.6512, 0.636], ["O", 0.7667, 0.273, 0.7125], ["O", 0.3278, 0.7345, 0.4842], ["Ta", 0.905, 0.5754, 0.5982], ["Ta", 0.8184, 0.9057, 0.7087], ["Hf", 0.1595, 0.0365, 0.5184], ["Hf", 0.5181, 0.9353, 0.7269], ["Hf", 0.3501, 0.8572, 0.8225], ["O", 0.9057, 0.188, 0.6347], ["O", 0.7946, 0.4933, 0.6294], ["Hf", 0.9609, 0.809, 0.5096], ["O", 0.3315, 0.4541, 0.649], ["O", 0.3314, 0.0489, 0.5071], ["O", 0.0147, 0.9668, 0.485], ["O", 0.6395, 0.2502, 0.6482], ["O", 0.8704, 0.5046, 0.9523], ["Hf", 0.5322, 0.6498, 0.788], ["O", 0.31, 0.6395, 0.9057], ["O", 0.1663, 0.2998, 0.6307], ["O", 0.6393, 0.1521, 0.9855], ["O", 0.3895, 0.1443, 0.6443], ["O", 0.4956, 0.7745, 0.951], ["Hf", 0.1, 0.7481, 0.6885], ["Ta", 0.4114, 0.0277, 0.9077], ["Ta", 0.7322, 0.1314, 0.9323], ["O", 0.8151, 0.5071, 0.5482], ["O", 0.2475, 0.4032, 0.7315], ["O", 0.9601, 0.7443, 0.9441], ["Ta", 0.4935, 0.0601, 0.523], ["O", 0.6773, 0.446, 0.8319], ["O", 0.4765, 0.5385, 0.4915], ["O", 0.2966, 0.3957, 0.5552], ["O", 0.367, 0.348, 0.4659], ["O", 0.5038, 0.2219, 0.5327], ["O", 0.4496, 0.0158, 0.5776], ["Ta", 0.4012, 0.5928, 0.6725], ["O", 0.9373, 0.5053, 0.7921], ["O", 0.6352, 0.3064, 0.901], ["O", 0.958, 0.4374, 0.4767], ["O", 0.0349, 0.0863, 0.7589], ["O", 0.499, 0.6638, 0.6337], ["O", 0.123, 0.8492, 0.6399], ["O", 0.0901, 0.5262, 0.8818], ["O", 0.7083, 0.6468, 0.7932], ["Ta", 0.4932, 0.727, 0.4908], ["O", 0.2694, 0.6809, 0.68], ["Ta", 0.4892, 0.0101, 0.6362], ["O", 0.87, 0.3875, 0.8591], ["Hf", 0.4493, 0.3899, 0.528], ["O", 0.6427, 0.9791, 0.5348], ["O", 0.4472, 0.3093, 0.703], ["Ta", 0.6144, 0.3462, 0.6949], ["O", 0.1676, 0.8842, 0.7228], ["O", 0.5087, 0.7101, 0.8443], ["O", 0.0808, 0.5862, 0.7246], ["O", 0.7792, 0.9893, 0.9538], ["O", 0.5961, 0.0528, 0.7651], ["Hf", 0.261, 0.5512, 0.8529], ["Ta", 0.7281, 0.2816, 0.8463], ["O", 0.7181, 0.3219, 0.4873], ["Ta", 0.8494, 0.383, 0.5139], ["O", 0.4799, 0.3707, 0.9691], ["Hf", 0.0194, 0.2491, 0.5957], ["O", 0.6261, 0.9142, 0.6133], ["O", 0.1404, 0.1437, 0.9699], ["O", 0.551, 0.4641, 0.571], ["O", 0.0785, 0.6735, 0.465], ["O", 0.2334, 0.3688, 0.9518], ["O", 0.2485, 0.0735, 0.8958], ["O", 0.2177, 0.1496, 0.711], ["Ta", 0.9216, 0.2138, 0.7534], ["O", 0.8557, 0.8791, 0.5536], ["Ta", 0.4783, 0.1261, 0.7957], ["O", 0.5848, 0.2227, 0.8247], ["O", 0.267, 0.7087, 0.8256]]}, "definitions": "The barrier for holes is the channel's valence edge less the insulator's, and that for electrons is the insulator's conduction edge less the channel's. By our own rule, the glass's valence edge passes over one filled level for every 20 anions, which in oxides usually puts it 0.2 to 0.7 eV under the highest, and with nitrogen can put it further. Its conduction edge passes over up to as many empty levels that are spread over fewer than ten atoms.", "run_times": ["r²SCAN and HSE06 on the channel's crystal in our DFT code (8 atoms): 46 s on 16 vCPUs (Intel Xeon).", "melt, quench and vibrations of the glass with PET-MAD, 6 runs (99 atoms): 2,014 to 2,420 s each on 4 vCPUs (AMD EPYC).", "r²SCAN relaxation of the glass in our DFT code, 6 runs (99 atoms): 110 to 450 s each on 16 vCPUs (AMD EPYC, Intel Xeon).", "levels of the glass in our DFT code, once with HSE06 and twice with dielectric-dependent PBE0, 6 runs (99 atoms): 310 to 580 s each on 16 vCPUs (AMD EPYC, Intel Xeon).", "melt and quench of the insulator on the channel with PET-MAD, 10 runs (222 atoms): 1,087 to 1,449 s each on 16 vCPUs (AMD EPYC).", "r²SCAN relaxation of the stack in our DFT code, 10 runs (222 atoms): 251 to 593 s each on 16 vCPUs (AMD EPYC, Intel Xeon)."]}